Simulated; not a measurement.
{"formula": "Y3BS2", "space_group": "Fddd", "property": "band gap", "method": {"name": "HSE06, without phonons or spin–orbit coupling", "program": "dft", "known_error": "In our tests HSE06 closed several narrow gaps, of up to 0.3 eV, and an optical one of 0.75 eV. A zero can also be false where the real crystal has a lower symmetry."}, "notes": ["The calculation keeps the crystal's symmetry, so it could miss a gap that needs orbitals or charges to order, or atoms to pair."], "caution": "The crystal's structure or ground state is in some doubt; see the notes after the results.", "structure": {"origin_choice": 2, "cell": {"a": 7.834, "b": 11.02, "c": 23.212}, "sites": [["Y", "16e", 0.351, 0.125, 0.125], ["Y", "32h", 0.1142, 0.3633, 0.2128], ["B", "16g", 0.125, 0.125, 0.0413], ["S", "16g", 0.125, 0.125, 0.3778], ["S", "16g", 0.125, 0.125, 0.5445]], "relaxed_in": "r²SCAN", "starting_structure": "a calculated one from the Alexandria database"}, "values": {"band_gap_eV": 0.0}, "ground_state": {"method": "r²SCAN", "program": "dft", "energy_above_hull_meV_per_atom": 23, "band_gap_eV": 0.0, "magnetic_order": "none"}, "notes_on_the_results": {"notes": ["The valence and conduction bands overlap, by at least 0.19 eV.", "The remaining notes are on the crystal's structure and ground state.", "The ground state's bands, in r²SCAN, touch or overlap only slightly, and that functional can close a real gap."]}, "run_times": {"this_property": ["HSE06 single point with band energies (24 atoms, 32 k-points, bands at 9 k-points): 3.1 min on 32 vCPUs (Intel Xeon)."]}}